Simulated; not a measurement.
{"formula": "YbIn2S4", "space_group": "Cccm", "property": "spin–orbit splittings at the band edges", "method": {"name": "r²SCAN with spin–orbit coupling", "program": "dft", "known_error": "In our tests on 11 semiconductors with no atom heavier than tellurium, r²SCAN's split-off energies were typically 5% under the measured ones (in Carrier and Wei, arXiv:cond-mat/0403409), while its gaps are usually too narrow, and its spin splittings have had only one test against measurement (Sakano et al., arXiv:1205.3005)."}, "notes": ["The bands, and so the gap, were made self-consistent with spin–orbit coupling, with no atom moved.", "The remaining notes are on the crystal's structure and ground state.", "r²SCAN binds trivalent Yb too weakly, by about 0.6 eV for each Yb atom beyond its usual error, and divalent YbCl₂ by 0.4, in our tests against measurement.", "r²SCAN puts ytterbium's filled 4f states too high, so the real gap may be much wider than r²SCAN's."], "values": {"r²SCAN_gap_without_the_coupling_eV": 0.06, "r²SCAN_gap_with_the_coupling_eV": 0.0}, "structure": {"cell": {"a": 6.573, "b": 10.042, "c": 10.129}, "sites": [["Yb", "4a", 0, 0, 0.25], ["In", "8l", 0.0043, 0.2844, 0], ["S", "8k", 0.25, 0.25, 0.1848], ["S", "8l", 0.2092, 0.9322, 0]], "relaxed_in": "r²SCAN", "starting_structure": "a calculated one from the Materials Project"}, "ground_state": {"method": "r²SCAN", "program": "dft", "energy_above_hull_meV_per_atom": 66, "magnetic_order": "none"}, "notes_on_the_results": {"notes": ["With the coupling any gap is under 0.05 eV in this functional, so there are no band edges to tell of."]}, "run_times": {"this_property": ["r²SCAN+SOC single point with band energies (14 atoms, 96 k-points, with a search for the band edges over many further k-points): 5.7 min on 16 vCPUs (AMD EPYC)."]}}